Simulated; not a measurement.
{"formula": "In2(CN2)3", "space_group": "R-3c", "property": "point defect", "of": {"defect": "In vacancy"}, "method": {"name": "HSE06 supercell at one k-point, with the atoms held where r²SCAN left them after a search in PBEsol, and corrected for its size", "program": "VASP 6.6.1, with our DFT code for the band gap and the permittivities, and pydefect 0.10.1 for the correction", "known_error": "This sort of defect wasn't checked systematically, but donors' levels deeper than 0.1 eV were 0.3 eV from measured ones on average, and anion vacancies' 0.5 eV; it binds localised holes less deeply than our study in r²SCAN, by up to 2 eV in the widest gaps."}, "notes": ["Charges from +3 to −3 were calculated, in a supercell of 66 atoms whose images lie 10.3 Å apart. There, at one mean-value k-point, away from Γ, VASP relaxed 52 defect structures with PBEsol, and then, with r²SCAN, the best at each charge that the defect held. A relaxation stops, often at its first step in the second functional, once it is predicted to gain under 4 meV more in the first or 8 meV in the second, and that gain is counted. One that runs out of steps may have up to 50 meV left. The size correction (after Kumagai and Oba) uses a static permittivity of 6.3 to 14.2 by axis.", "At a charge of −1 or above, the vacancy's holes can bond the anions around it in many ways. So further starting structures brought those anions together, or moved one towards the empty site. The most promising new structures, if any, were also relaxed in r²SCAN, and count where it finds them clearly lower. A still lower one isn't ruled out.", "Only the nearest neighbours are listed, so longer bonds may be left out.", "The remaining notes are on the crystal's structure and ground state.", "The gap in r²SCAN is typically 20 to 30% too narrow, by our tests."], "caution": "Some of these results are doubtful; see the notes after them.", "structure": {"cell": {"a": 6.094, "c": 28.914}, "sites": [["In", "12c", 0, 0, 0.1638], ["C", "18e", 0.303, 0, 0.25], ["N", "36f", 0.0047, 0.3987, 0.9574]], "relaxed_in": "r²SCAN", "starting_structure": "a calculated one from the Alexandria database"}, "values": {"host_band_gap_eV": 3.37, "stable_charges": null, "transition_levels": [{"charges": "+1/-1", "above_valence_band_eV": null, "below_conduction_band_eV": null}, {"charges": "-1/-3", "above_valence_band_eV": 1.8, "below_conduction_band_eV": 1.57}]}, "ground_state": {"method": "r²SCAN", "program": "our DFT code", "energy_above_hull_meV_per_atom": 0, "magnetic_order": "none"}, "notes_on_the_results": {"notes": ["VASP then ran HSE06 on four of the defect's structures and on the perfect cell, with the atoms held. Those are the states that were stable in r²SCAN or might become so, and the hybrid hasn't tested any other charge. The valence-band top is the perfect cell's highest level, moved by r²SCAN's step from its k-point to the true top, and the gap of 3.4 eV is HSE06's by our DFT code.", "As the Fermi level rises through the gap, the defect's charge seems to go from +1 to −1, then −3. (+1/−1) isn't settled: at a charge of 0, its hole might trap itself in so polar a crystal, and no distortion that would trap it was calculated. Whatever that state's energy, the charges +1 and −1 cross 1.14 eV above the valence-band top and 2.23 eV below the conduction-band bottom, so the acceptor level is at least that deep. The charge of +1 may not be stable at all, since the state at a charge of 0 may lie lower. (−1/−3) lies 1.80 eV above the valence-band top and 1.57 eV below the conduction-band bottom. It takes more than one electron at once (negative U), and there the charge −2 lies 0.18 eV higher.", "Counting from the valence-band top, the study from r²SCAN's energies, in the same gap, has (+1/−2) unsettled at 1.04 eV; (−2/−3) at 2.32 eV. That study's energy at a charge of −2 isn't plain r²SCAN's, whose self-interaction tends to spread a carrier. The trapped hole's energy is taken from its orbital, as calculated in the same structure without that carrier. Not all of that study's levels are settled.", "At a charge of −3, its 6 nearest N (at first 2.21 to 2.27 Å away) move about 0.25 Å outwards. At a charge of −1, one N atom nearby moves 1.3 Å, and then has 1 C at 1.25 Å and 1 N at 1.44 Å, while one other N atom moves 0.7 Å. At a charge of +1, one N atom nearby moves 2.6 Å, into the empty site, and then has 2 N at 1.31 Å.", "At a charge of +1, HSE06 leaves a force of 1.1 eV/Å, net of any in the perfect cell, on an atom, so that state might gain up to some tenths of an eV by relaxing. With self-interaction taken out, the study in r²SCAN traps a hole 2.32 eV from the valence-band top, at a charge of −2. Methods can differ by half an eV or more on such a carrier, even on one structure.", "HSE06 often makes so wide a gap too narrow, by a few tenths of an eV or, in the widest, by over 2 eV, so levels may lie further from one edge or both than is given, and one just inside the true gap may be missed."]}, "run_times": {"this_property": ["Our DFT code, r²SCAN single point (22 atoms, 32 k-points): 6 s on 4 vCPUs (Intel Xeon Platinum 8375C).", "Our DFT code, HSE06 single point with band energies (22 atoms, 32 k-points, bands at 1 k-point): 28 s on 16 vCPUs (AMD EPYC).", "Our DFT code, r²SCAN single point with band energies (22 atoms, 64 k-points, bands at 4 k-points): 2 s on one H100 GPU.", "Our DFT code, r²SCAN DFPT Γ-point phonons, permittivity and Born charges with their ground state (22 atoms, 49 k-points, further k-points of its own for the field's response): 2.1 min on 4 vCPUs (AMD EPYC).", "pydefect, finite-size charge corrections, 69 runs: 2 to 4 s each on 4 vCPUs, summing to 2.8 min.", "Its runs, timed or not, include those on the perfect crystal, and the semilocal search for the defect's structures."]}}